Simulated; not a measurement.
{"formula": "MoSeS", "space_group": "P-3m1", "property": "point defect", "of": {"defect": "S on Mo's site"}, "method": {"name": "HSE06 supercell at one k-point, with the atoms held where r²SCAN+rVV10 left them after a search in PBEsol, and corrected for its size", "program": "VASP 6.6.1, with our DFT code for the band gap and the permittivities, and pydefect 0.10.1 for the correction"}, "notes": ["Charges from +2 to −2 were calculated, in a supercell of 54 atoms whose images lie 9.7 Å apart. There, at one mean-value k-point, away from Γ, VASP relaxed 19 defect structures with PBEsol, and then, with r²SCAN+rVV10, the best at each charge that the defect held. A relaxation stops, often at its first step in the second functional, once it is predicted to gain under 4 meV more in the first or 8 meV in the second, and that gain is counted. One that runs out of steps may have up to 50 meV left. The size correction (after Kumagai and Oba) uses a static permittivity of 6.3 to 15.8 by axis.", "Only the nearest neighbours are listed, so longer bonds may be left out."], "caution": "The crystal's structure or ground state is in some doubt; see the notes after the results.", "structure": {"cell": {"a": 3.238, "c": 12.775}, "sites": [["Mo", "2d", "1/3", "2/3", 0.2401], ["Se", "2d", "1/3", "2/3", 0.6276], ["S", "2d", "1/3", "2/3", 0.8791]], "relaxed_in": "r²SCAN+rVV10", "starting_structure": "a calculated one from the Open Quantum Materials Database"}, "values": {"host_band_gap_eV": 1.26, "stable_charges": [0, -1], "transition_levels": [{"charges": "0/-1", "above_valence_band_eV": 0.77, "below_conduction_band_eV": 0.49}]}, "ground_state": {"method": "r²SCAN+rVV10", "program": "our DFT code", "energy_above_hull_meV_per_atom": 10, "magnetic_order": "none"}, "notes_on_the_results": {"notes": ["VASP then ran HSE06 on four of the defect's structures and on the perfect cell, with the atoms held. Those are the states that were stable in r²SCAN or might become so, and the hybrid hasn't tested any other charge. The valence-band top is the perfect cell's highest level, moved by r²SCAN's step from its k-point to the true top, and the gap of 1.3 eV is HSE06's by our DFT code.", "As the Fermi level rises through the gap, the defect's charge goes from 0 to −1. (0/−1) lies 0.77 eV above the valence-band top and 0.49 eV below the conduction-band bottom. No positive state was found to be stable in the gap (though the crossing (+1/0) lies only 0.13 eV inside the valence band).", "Counting from the valence-band top, the study from r²SCAN+rVV10's energies, in the same gap, has (0/−1) at 0.70 eV; (−1/−2) at 1.23 eV.", "At a charge of 0, it has 2 S at 2.29 Å, 2 Se at 2.44 Å and 2 Mo at 2.61 Å, where Mo had 3 S at 2.41 Å and 3 Se at 2.52 Å (of which 1 Se is now 3.48 Å away and 1 S is now 2.86 Å away), and lies 0.8 Å off the site. At a charge of −1, with one unpaired electron and 64% of the atoms' spin on two Mo, it has 2 S at 2.28 Å, 2 Se at 2.47 Å and 2 Mo at 2.61 Å, where Mo had 3 S at 2.41 Å and 3 Se at 2.52 Å (of which 1 Se is now 3.36 Å away and 1 S is now 2.99 Å away), and lies 0.8 Å off the site.", "The remaining notes are on the crystal's structure and ground state.", "At its size, the gap in r²SCAN+rVV10 is typically 20 to 40% too narrow, by our tests, and can be under half the real one."], "on_the_method": {"known_error": "This sort of defect wasn't checked systematically, but donors' levels deeper than 0.1 eV were 0.3 eV from measured ones on average, and anion vacancies' 0.5 eV."}}, "run_times": {"this_property": ["Our DFT code, r²SCAN single point, 2 runs (6 atoms): 5 s (98 k-points) and 9 s (432 k-points) on 4 vCPUs.", "Our DFT code, r²SCAN single point with band energies, 3 runs (6 atoms, 225 k-points): from 5 s (bands at 21 k-points) to 13 s (bands at 179 k-points) on 4 vCPUs (AMD EPYC), summing to 26 s.", "Our DFT code, HSE06 single point with band energies (6 atoms, 225 k-points, bands at 1 k-point): 59 s on 16 vCPUs (AMD EPYC).", "Our DFT code, HSE06 single point (6 atoms, 225 k-points): 38 s on 16 vCPUs (AMD EPYC).", "Our DFT code, r²SCAN single point with band energies (6 atoms, 225 k-points, bands at 4 k-points): 6 s on 4 vCPUs (AMD EPYC).", "Our DFT code, r²SCAN DFPT Γ-point phonons, permittivity and Born charges with their ground state (6 atoms, 225 k-points, further k-points of its own for the field's response): 25 s on 16 vCPUs (AMD EPYC).", "pydefect, finite-size charge corrections, 21 runs: 2 to 3 s each on 4 vCPUs, summing to 43 s.", "Its runs, timed or not, include those on the perfect crystal, and the semilocal search for the defect's structures."]}}